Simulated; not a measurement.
{"formula": "KNaS2", "space_group": "P-62m", "property": "electric field gradients and quadrupole couplings", "method": {"name": "r²SCAN+rVV10", "program": "dft", "known_error": "In our tests on 74 crystals, 83 quadrupole couplings of various elements lay typically 10% from the measured ones, and within 25% four times in five, though small ones can be far off."}, "notes": ["The gradients are for atoms at rest. Vzz is the tensor's principal value of largest size. A coupling is the size of eQVzz/h, for the isotope's tabulated quadrupole moment Q (Stone, IAEA, INDC(NDS)-0833, 2021). A site's number counts its element's sites in the structure's order.", "The remaining notes are on the crystal's structure and ground state.", "The gap in r²SCAN+rVV10 is typically 20 to 30% too narrow, by our tests."], "caution": "Some of these results are doubtful; see the notes after them.", "values": {"sites": {"K": {"Vzz_1e21_V_per_m2": -0.8, "asymmetry": 0.26, "isotope": "39K", "quadrupole_coupling_size_MHz": 1.16, "highest_NQR_line_MHz": 0.589}, "Na": {"Vzz_1e21_V_per_m2": 0.147, "asymmetry": 0.82, "Vzz_axis": "at right angles to c", "isotope": "23Na", "quadrupole_coupling_size_MHz": 0.37, "highest_NQR_line_MHz": 0.205}, "S1": {"Vzz_1e21_V_per_m2": 29.1, "asymmetry": 0.0, "isotope": "33S", "quadrupole_coupling_size_MHz": 48.8, "highest_NQR_line_MHz": 24.4}, "S2": {"Vzz_1e21_V_per_m2": 28.1, "asymmetry": 0.0, "isotope": "33S", "quadrupole_coupling_size_MHz": 47.2, "highest_NQR_line_MHz": 23.6}}}, "structure": {"cell": {"a": 7.945, "c": 5.728}, "sites": [["K", "3f", 0.3632, 0, 0], ["Na", "3g", 0.6886, 0, 0.5], ["S", "2e", 0, 0, 0.188], ["S", "4h", "1/3", "2/3", 0.3149]], "relaxed_in": "r²SCAN+rVV10", "starting_structure": "a calculated one from the Open Quantum Materials Database"}, "ground_state": {"method": "r²SCAN+rVV10", "program": "dft", "energy_above_hull_meV_per_atom": 46, "magnetic_order": "none"}, "notes_on_the_results": {"notes": ["Where the asymmetry is near 1, Vzz's sign and axis say little."]}, "run_times": {"this_property": ["r²SCAN+rVV10 single point with electric field gradients (12 atoms, 175 k-points): 32 s on 4 vCPUs (Intel Xeon)."]}}